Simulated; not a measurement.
{"formula": "RhCu2Zn", "space_group": "I-4m2", "property": "orbital make-up of the electronic states", "method": {"name": "r²SCAN, with Löwdin's projections of the states", "program": "our DFT code", "known_error": "In our tests on 61 crystals, our DFT code and VASP agreed within 0.05 eV on a centre and 1 point on a share nine times in ten, but another choice of orbitals often changes a share by 10 to 60% of itself, and typically moves a centre by 0.1 eV, or by 0.3 for an early metal's d and 0.7 for a metal's p."}, "notes": ["Our DFT code projects the states on free atoms' orbitals, made orthogonal by Löwdin's method, and our own script averages over energy, so counts and shares are approximate.", "A shell's centre is the mean energy of the middle 80% of its filled states, over all its element's atoms, and its marks are the means around their 10% and 90% points. Its count includes its share of the bonds, so a formally empty shell has one too.", "In our tests against measurement (in arXiv:1505.05245 and arXiv:2007.11150), r²SCAN put the d states of Zn and Cd 1.6 to 3.2 eV too high.", "Energies are from the Fermi level, and states are counted down to −12 eV, or −17 for Zn 3d. A shell may have gaps between its marks, so its centre is a mean and needn't be a level. Weight in a distant band can pull a mark far out, and the centre too.", "Densities of states are of both spins, and are converged to about 5%, except beside narrow peaks and in dips. Those at the Fermi level are averaged over about 0.1 eV, so beside a steep edge they take in its tail.", "The rest of the states lies in shells that aren't named, such as most elements' outer s, or in no orbital, as between the atoms. Most metals' empty p shells aren't projected on, so their neighbours' counts and shares take in part of that weight."], "caution": "The crystal's structure or ground state is in some doubt; see the notes after the results.", "structure": {"cell": {"a": 3.854, "c": 6.742}, "sites": [["Rh", "2a", 0, 0, 0], ["Cu", "2b", 0, 0, 0.5], ["Cu", "2c", 0, 0.5, 0.25], ["Zn", "2d", 0, 0.5, 0.75]], "relaxed_in": "r²SCAN", "starting_structure": "a calculated one from the Alexandria database"}, "values": {"filled_shells": {"Rh 4d": {"electrons_per_atom": 8.8, "centre_eV": -2.16, "lower_mark_eV": -4.7, "upper_mark_eV": -0.6}, "Cu 3d": {"electrons_per_atom": 9.8, "centre_eV": -2.81, "lower_mark_eV": -4.1, "upper_mark_eV": -1.4}, "Zn 3d": {"electrons_per_atom": 10.0, "centre_eV": -7.22, "lower_mark_eV": -7.4, "upper_mark_eV": -6.5}}, "states_at_the_fermi_level_per_eV_per_atom": 0.35, "mean_states_per_eV_per_atom_in_ranges_from_the_fermi_level": {"−1.5 to 0 eV": 1.0, "−0.3 to 0 eV": 0.46, "0 to 0.3 eV": 0.31, "0 to 1.5 eV": 0.29}, "shares_at_the_fermi_level_percent": {"Rh 4d": 44, "Cu 3d": 16, "Zn 3d": 1, "the rest": 39}, "states_at_the_fermi_level_per_eV_per_atom_of_its_element": {"Rh 4d": 0.62, "Cu 3d": 0.11, "Zn 3d": 0.013}}, "ground_state": {"method": "r²SCAN", "program": "our DFT code", "energy_above_hull_meV_per_atom": 53, "magnetic_order": "none"}, "notes_on_the_results": {"notes": ["Within 1.5 eV of the Fermi level the density of states, per eV and atom and averaged over about 0.1 eV, is highest (2.14) at −0.85 eV. It stays above half of that from −1.08 to −0.63 eV. Within 1.5 eV of the Fermi level it is lowest (0.25) at +0.90 eV.", "The remaining notes are on the crystal's structure and ground state.", "Another structure of this formula, one from Alexandria in space group P4/mmm, lies 33 meV per atom below the crystal."]}, "run_times": {"this_property": ["Our DFT code, r²SCAN single point with density of states (4 atoms, 11×11×11 k-mesh, 20×20×20 k-mesh for the density of states): 69 s on 4 vCPUs (Intel Xeon)."]}}